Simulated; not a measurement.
{"material": "amorphous SiO₂/largely crystalline HfO₂ with an oxide layer of 75% Dy and 25% B", "family": "dipole layers between amorphous silica and largely crystalline hafnia", "design": {"dopant": "Dy", "codopant": "B", "share": 25}, "added_cations_1e14_per_cm2": {"B": 1.81, "Dy": 5.44}, "method": "Learned potentials made this structure. NEP89 quenched the two films, and PET-MAD relaxed them, and then, with every mass set to 25 u, melted the middle of the stack at 5000 K, held it at 3200 K for 4.5 ps, cooled it to 1400 K in 9 ps and then to 100 K, and relaxed it. r²SCAN in our DFT code at 500 eV (PAW, Γ point, dipole correction) then relaxed it for up to 12 steps, towards 0.12 eV/Å. Atoms tagged 0 stayed where the potentials put them, and those tagged 2 moved as one body. The undoped stacks' and crystalline oxides' values were calculated beforehand in our DFT code, with the same PAW files. A threshold shift is the vacuum step of a blank, which is the same stack with a layer of HfO₂, less this stack's. The learned potential is poor for open 4f shells, so it melted Y in place of Dy, and only the DFT relaxation tells the two apart. There Dy is trivalent, with its 4f electrons held in the core, so their levels are left out of the gap.", "check_against_measurements": "This method missed its check: for six elements, differences between mean shifts were 0.32 V off, where 0.25 was allowed and predicting no change gives 0.44. That supports a large change's direction, and not its size. The other quantities are unchecked. No measured shift was compared for B. Measured with Dy alone, in other stacks: about −0.25 V from a 1 nm cap, of which an unknown share reached the interface (Van Elshocht et al., Journal of Vacuum Science and Technology B 27, 209, 2009).", "limits": "There is no silicon channel, gate metal or fixed charge, and the layer was put at the interface by hand. The potentials have no explicit long-range electrostatics. PET-MAD's energies favour large dipoles more than r²SCAN's do, so it probably exaggerates differences between layers. The slab's free faces can set its gap. The melt's height is fixed by an assumed volume for each oxide, which the added thickness mostly repeats.", "note": "This is one small glass. Its step scatters from glass to glass by 0.6 to 1.2 V, depending on the layer, so only the mean of many is a prediction. A state's shares are as our DFT code divides it among the atoms, and another division would give other shares.", "caution": "Some of these results are doubtful; see the notes after them.", "zero_of_the_shifts": "The blank only adds HfO₂ to HfO₂, which should shift nothing, yet its vacuum step lies 0.26 ± 0.05 V from that of the stack with no layer, for an unknown cause. So the zero of these shifts is unsure by about that much, and those from the blank were mostly more negative than the measured ones. This layer's mean shift is negative from the blank and positive from the stack with no layer, so the calculation doesn't show which way it moves a threshold.", "threshold_shift_of_all_cells_V": {"mean": -0.259, "standard_error": 0.069, "cells": 128, "mean_from_the_stack_with_no_layer": 0.006}, "r2SCAN": {"vacuum_step_hafnia_less_silica_eV": -1.238, "slab_gap_eV": 4.12, "highest_filled_state_shares": {"Si": 0.0, "O": 0.95, "Hf": 0.05, "B": 0.0, "Dy": 0.0}, "lowest_empty_state_shares": {"Si": 0.0, "O": 0.41, "Hf": 0.5, "B": 0.0, "Dy": 0.09}, "threshold_shift_V": -0.003, "largest_force_left_eV_per_angstrom": 0.11, "dopants": {"B": {"effective_coordination_number": 2.99, "oxygen_bond_angstrom": 1.375, "share_of_its_oxygens_on_Si": 0.17, "share_of_its_oxygens_on_Hf": 0.5}, "Dy": {"effective_coordination_number": 5.12, "oxygen_bond_angstrom": 2.266, "share_of_its_oxygens_on_Si": 0.4, "share_of_its_oxygens_on_Hf": 0.52}}, "Si_O_Si_bridges": 44, "oxygens_on_one_Si": 8, "O_O_bonds": 0}, "structure_from_the_learned_potentials": {"cell_angstrom": [10.5, 10.5, 29.0], "elements": "Si Si O O O O Si Si O Si Si Si O O Si O O O O O Si Si Si O Si Si O O Si Si O Si O O O O O Si Si O O O O O O O O O O O Si O Si O O O Si O O O Si O O O O O O O O Si Si O O O O O Hf Hf Hf O O O Hf O O O O O Hf O Hf O Hf O O O O Hf O O Hf O Hf Hf Hf O O Hf Hf O Hf O O O O O Hf O O O O O Hf Hf Hf O Hf O Hf O O O O O O Hf O O O O O Hf O Hf O B O O Dy Dy Dy Dy O O O O O O O O Dy B Dy O", "tags": "11101110100010000010101010011111000100001110011001001010010111100110010111211111121212222121212112221222111211222212111221212112221111222222112111111111111111111111", "positions_angstrom": [[0.182, 10.498, 10.774], [8.136, 1.054, 9.141], [1.959, 5.73, 9.533], [2.651, 1.291, 7.175], [4.176, 6.401, 11.166], [8.258, 9.87, 12.179], [3.196, 7.474, 11.859], [8.625, 1.405, 6.065], [5.645, 7.071, 15.11], [2.862, 2.906, 7.105], [1.826, 6.92, 8.458], [10.411, 3.842, 6.016], [6.569, 7.968, 12.716], [6.499, 3.457, 7.339], [7.624, 4.631, 7.383], [4.256, 3.054, 6.184], [7.015, 5.874, 6.559], [8.949, 10.359, 5.643], [3.863, 7.9, 13.31], [7.37, 8.236, 5.517], [9.02, 0.54, 12.991], [3.783, 0.12, 7.212], [2.316, 4.162, 9.832], [3.461, 9.398, 6.181], [7.926, 8.306, 11.848], [7.291, 8.768, 8.723], [8.755, 1.414, 7.709], [7.836, 4.006, 14.087], [8.779, 3.464, 12.902], [7.444, 3.982, 10.23], [8.299, 1.929, 12.662], [5.446, 8.114, 13.896], [2.096, 7.242, 5.312], [6.136, 8.044, 7.833], [7.091, 1.838, 5.579], [6.064, 0.749, 17.785], [9.135, 4.276, 6.928], [0.604, 6.722, 5.799], [6.324, 7.329, 6.37], [3.176, 3.6, 8.564], [2.522, 3.526, 14.115], [0.044, 0.781, 12.232], [7.526, 2.385, 9.834], [7.843, 4.937, 8.946], [9.776, 2.42, 5.434], [7.585, 8.143, 10.24], [1.605, 8.41, 9.044], [1.421, 3.504, 6.599], [3.222, 7.095, 7.635], [8.443, 4.23, 11.501], [3.409, 7.758, 6.157], [8.639, 8.682, 7.764], [0.32, 7.991, 12.428], [4.869, 7.239, 5.648], [0.779, 8.752, 13.753], [10.0, 7.893, 5.534], [8.78, 8.806, 6.116], [1.667, 0.297, 10.159], [7.026, 10.352, 8.971], [3.338, 3.99, 11.155], [4.682, 4.889, 11.568], [4.968, 4.843, 13.117], [1.08, 3.307, 10.341], [5.224, 0.85, 6.988], [3.758, 9.966, 8.673], [10.326, 3.562, 13.422], [3.274, 8.86, 11.014], [0.204, 5.249, 5.179], [0.657, 6.54, 7.417], [2.6, 9.512, 9.701], [5.748, 2.313, 6.467], [9.448, 0.489, 9.908], [8.039, 2.755, 16.178], [1.179, 0.907, 18.366], [7.917, 2.479, 23.816], [2.552, 2.764, 16.761], [4.4, 1.875, 16.861], [2.114, 2.881, 18.706], [3.081, 6.357, 17.754], [4.163, 9.462, 18.918], [4.528, 2.55, 14.961], [2.667, 5.984, 23.81], [7.531, 7.852, 19.598], [10.359, 2.482, 23.759], [8.97, 2.373, 19.718], [7.919, 5.978, 23.811], [2.66, 9.483, 23.813], [10.312, 7.735, 21.802], [9.064, 7.731, 23.388], [6.544, 9.5, 20.159], [6.477, 9.479, 22.288], [8.908, 0.665, 17.891], [9.064, 0.728, 23.391], [9.131, 6.472, 19.136], [7.59, 4.226, 21.999], [3.359, 8.069, 16.646], [5.599, 3.389, 17.645], [3.811, 0.73, 23.389], [5.063, 0.729, 21.804], [7.592, 0.727, 22.003], [10.138, 0.662, 19.609], [5.063, 7.728, 21.802], [3.811, 7.732, 23.386], [3.813, 4.231, 23.39], [5.197, 0.515, 19.673], [3.742, 1.698, 18.938], [2.715, 5.43, 16.103], [1.227, 5.984, 22.283], [2.316, 9.672, 18.054], [6.525, 6.065, 20.132], [6.477, 5.978, 22.287], [7.591, 7.73, 22.001], [5.063, 4.229, 21.806], [10.314, 0.73, 21.803], [1.146, 9.547, 20.118], [10.36, 5.983, 23.756], [8.234, 5.894, 17.192], [2.79, 1.206, 13.837], [0.869, 2.591, 20.245], [2.341, 7.734, 21.994], [2.342, 0.733, 21.997], [7.432, 7.857, 17.558], [6.476, 2.476, 22.289], [7.58, 2.279, 18.143], [1.224, 9.484, 22.283], [3.34, 4.561, 19.09], [9.888, 4.272, 19.677], [10.355, 9.484, 23.758], [1.228, 2.482, 22.285], [2.666, 2.483, 23.814], [1.652, 7.691, 18.399], [9.237, 7.435, 12.408], [0.52, 4.043, 18.033], [3.58, 0.077, 16.59], [5.102, 9.479, 23.756], [9.064, 4.227, 23.386], [5.108, 2.479, 23.762], [5.11, 5.983, 23.762], [7.912, 9.479, 23.821], [2.342, 4.232, 21.999], [0.864, 5.812, 20.228], [5.352, 4.51, 19.326], [10.314, 4.228, 21.8], [0.227, 7.672, 19.761], [5.033, 6.144, 17.931], [7.655, 3.802, 15.418], [5.258, 9.51, 14.696], [1.062, 9.576, 16.409], [4.833, 4.998, 15.184], [5.33, 8.805, 16.823], [0.945, 4.212, 15.722], [2.625, 9.55, 14.763], [1.63, 7.009, 12.071], [9.162, 0.239, 14.535], [8.107, 4.313, 18.467], [5.928, 4.39, 10.66], [6.231, 2.483, 20.0], [9.808, 5.738, 16.156], [9.195, 9.071, 19.541], [0.176, 8.942, 11.106], [9.514, 9.813, 16.319], [3.29, 2.393, 14.324], [1.506, 2.638, 12.338], [6.978, 4.885, 15.991]]}, "structure_after_r2SCAN": {"cell_angstrom": [10.5, 10.5, 29.0], "elements": "Si Si O O O O Si Si O Si Si Si O O Si O O O O O Si Si Si O Si Si O O Si Si O Si O O O O O Si Si O O O O O O O O O O O Si O Si O O O Si O O O Si O O O O O O O O Si Si O O O O O Hf Hf Hf O O O Hf O O O O O Hf O Hf O Hf O O O O Hf O O Hf O Hf Hf Hf O O Hf Hf O Hf O O O O O Hf O O O O O Hf Hf Hf O Hf O Hf O O O O O O Hf O O O O O Hf O Hf O B O O Dy Dy Dy Dy O O O O O O O O Dy B Dy O", "tags": "11101110100010000010101010011111000100001110011001001010010111100110010111211111121212222121212112221222111211222212111221212112221111222222112111111111111111111111", "positions_angstrom": [[0.135, 10.495, 10.765], [8.107, 1.072, 9.133], [1.94, 5.729, 9.523], [2.651, 1.291, 7.175], [4.116, 6.43, 11.096], [8.191, 9.866, 12.137], [3.123, 7.472, 11.818], [8.625, 1.405, 6.065], [5.606, 7.153, 15.054], [2.862, 2.906, 7.105], [1.826, 6.92, 8.458], [10.411, 3.842, 6.016], [6.491, 7.973, 12.641], [6.499, 3.457, 7.339], [7.624, 4.631, 7.383], [4.256, 3.054, 6.184], [7.015, 5.874, 6.559], [8.949, 10.359, 5.643], [3.78, 7.875, 13.276], [7.37, 8.236, 5.517], [8.95, 0.517, 12.981], [3.783, 0.12, 7.212], [2.294, 4.163, 9.812], [3.461, 9.398, 6.181], [7.87, 8.3, 11.819], [7.291, 8.768, 8.723], [8.755, 1.414, 7.709], [7.753, 4.068, 13.949], [8.729, 3.456, 12.836], [7.393, 3.982, 10.199], [8.251, 1.915, 12.64], [5.365, 8.145, 13.81], [2.096, 7.242, 5.312], [6.136, 8.044, 7.833], [7.091, 1.838, 5.579], [6.017, 0.821, 17.607], [9.135, 4.276, 6.928], [0.604, 6.722, 5.799], [6.324, 7.329, 6.37], [3.176, 3.6, 8.564], [2.462, 3.568, 13.979], [-0.011, 0.744, 12.243], [7.441, 2.387, 9.797], [7.843, 4.937, 8.946], [9.776, 2.42, 5.434], [7.569, 8.12, 10.212], [1.596, 8.416, 9.024], [1.421, 3.504, 6.599], [3.222, 7.095, 7.635], [8.43, 4.207, 11.43], [3.409, 7.758, 6.157], [8.639, 8.682, 7.764], [0.255, 7.987, 12.366], [4.869, 7.239, 5.648], [0.733, 8.771, 13.663], [10.0, 7.893, 5.534], [8.78, 8.806, 6.116], [1.623, 0.299, 10.156], [7.026, 10.352, 8.971], [3.305, 4.009, 11.136], [4.637, 4.928, 11.527], [4.932, 4.943, 13.073], [1.054, 3.293, 10.276], [5.224, 0.85, 6.988], [3.758, 9.966, 8.673], [10.266, 3.55, 13.378], [3.212, 8.885, 11.019], [0.204, 5.249, 5.179], [0.657, 6.54, 7.417], [2.574, 9.529, 9.686], [5.748, 2.313, 6.467], [9.417, 0.546, 9.92], [8.004, 2.831, 16.025], [1.16, 1.017, 18.209], [7.867, 2.559, 23.628], [2.525, 2.854, 16.597], [4.361, 1.941, 16.697], [2.083, 2.976, 18.535], [3.043, 6.446, 17.612], [4.113, 9.553, 18.76], [4.488, 2.614, 14.805], [2.617, 6.064, 23.622], [7.493, 7.944, 19.418], [10.309, 2.562, 23.571], [8.93, 2.458, 19.546], [7.869, 6.058, 23.623], [2.61, 9.563, 23.626], [10.263, 7.815, 21.614], [9.014, 7.811, 23.201], [6.507, 9.58, 19.974], [6.427, 9.559, 22.101], [8.871, 0.742, 17.73], [9.014, 0.808, 23.203], [9.086, 6.554, 18.965], [7.54, 4.306, 21.812], [3.304, 8.164, 16.495], [5.544, 3.477, 17.449], [3.761, 0.81, 23.201], [5.013, 0.809, 21.616], [7.542, 0.807, 21.815], [10.104, 0.761, 19.427], [5.014, 7.808, 21.614], [3.761, 7.812, 23.198], [3.763, 4.311, 23.203], [5.159, 0.601, 19.496], [3.714, 1.804, 18.783], [2.672, 5.522, 15.969], [1.177, 6.064, 22.095], [2.256, 9.757, 17.909], [6.489, 6.156, 19.942], [6.427, 6.058, 22.1], [7.541, 7.81, 21.813], [5.013, 4.309, 21.618], [10.264, 0.81, 21.615], [1.099, 9.631, 19.936], [10.31, 6.063, 23.568], [8.194, 6.002, 17.022], [2.753, 1.25, 13.711], [0.826, 2.684, 20.063], [2.291, 7.814, 21.807], [2.292, 0.813, 21.81], [7.454, 8.001, 17.357], [6.426, 2.556, 22.101], [7.549, 2.358, 17.976], [1.174, 9.564, 22.096], [3.314, 4.662, 18.915], [9.845, 4.355, 19.491], [10.305, 9.564, 23.57], [1.178, 2.562, 22.098], [2.616, 2.563, 23.627], [1.634, 7.764, 18.267], [9.174, 7.431, 12.384], [0.475, 4.111, 17.846], [3.513, 0.159, 16.444], [5.052, 9.559, 23.569], [9.014, 4.307, 23.198], [5.058, 2.559, 23.575], [5.06, 6.063, 23.574], [7.862, 9.559, 23.634], [2.292, 4.312, 21.812], [0.822, 5.886, 20.039], [5.324, 4.596, 19.141], [10.264, 4.308, 21.613], [0.183, 7.746, 19.585], [5.008, 6.238, 17.738], [7.606, 3.882, 15.284], [5.161, 9.57, 14.552], [0.971, 9.628, 16.31], [4.803, 5.064, 15.145], [5.281, 8.91, 16.68], [0.916, 4.294, 15.568], [2.553, 9.604, 14.659], [1.56, 6.996, 12.009], [9.033, 0.175, 14.521], [8.066, 4.398, 18.296], [5.884, 4.414, 10.626], [6.198, 2.568, 19.812], [9.769, 5.84, 16.011], [9.166, 9.158, 19.336], [0.094, 8.93, 11.039], [9.385, 9.711, 16.305], [3.25, 2.446, 14.185], [1.426, 2.613, 12.276], [6.953, 4.971, 15.859]]}, "notes_on_the_results": {"known_limit": "Where our DFT code holds a lanthanide's 4f shell in the core, it uses pslibrary's PAW files with an added f projector. That projector was set by agreement with VASP, so a repeat in VASP isn't wholly independent. "}, "run_times": ["melt and quench of 2 cells with the learned potential PET-MAD, 64 runs (164 atoms): 3,274 to 5,510 s each on 4 vCPUs (AMD EPYC).", "r²SCAN relaxation in our DFT code, 128 runs (164 atoms): 138 to 979 s each on 16 vCPUs (AMD EPYC, Intel Xeon).", "HSE06 single point in our DFT code, 4 runs (164 atoms): 504 to 807 s each on 16 vCPUs (AMD EPYC)."]}